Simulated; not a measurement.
{"formula": "Ba2SrCaRh", "space_group": "P4/mmm", "property": "magnetic moments under pressure", "method": {"name": "r²SCAN, from cells of slightly less and more volume with the shape and atoms relaxed, at 0 K", "program": "our DFT code", "known_error": "In our tests of r²SCAN on three strongly magnetic metals, the net moment's fall with pressure was within 12% of the measured one in two of them, but three times too small in YFe₂, and in 29 crystals whose d ln m/d ln V was 1 or more, another meta-GGA found no magnetic order in half, and typically differed by a factor of two in the rest."}, "caution": "The crystal's structure or ground state is in some doubt; see the notes after the results.", "values": {"log_moment_slope_with_log_volume": 4.95, "hydrostatic_bulk_modulus_GPa": 18.9}, "structure": {"cell": {"a": 6.121, "c": 5.841}, "sites": [["Ba", "2e", 0, 0.5, 0.5], ["Sr", "1a", 0, 0, 0], ["Ca", "1c", 0.5, 0.5, 0], ["Rh", "1d", 0.5, 0.5, 0.5]], "relaxed_in": "r²SCAN", "starting_structure": "a calculated one from the Alexandria database"}, "ground_state": {"method": "r²SCAN", "program": "our DFT code", "energy_above_hull_meV_per_atom": 83, "magnetic_order": "ferromagnetic", "kind_of_order_is_decided_in_this_method": false}, "repeats": [{"of": "a calculation under pressure", "report": ["This is VASP's calculation of the response to pressure, in r²SCAN, after the crystal was relaxed again.", "Under pressure: with 2% less and more volume (steps of 0.02 in ln V), and the shape and atoms relaxed, in the same magnetic order, the pressure changes by +0.40 and −0.36 GPa, which is a bulk modulus of 19.0 GPa.", "The integral of the spin density's size, which is 0.17 μB per atom, changes by −8.94% when squeezed and by +10.93% when stretched, so d ln m/d ln V is 4.97. The net moment changes by −0.050 and +0.057 μB per formula unit.", "To allow for noise, this repeat takes a kink 1.5 times as large as a first run would. It may leave a strained cell's shape less fully relaxed."], "run_times": {"this_calculation": ["The learned potential PET-OMat, finite-difference Hessian to precondition DFT's relaxation, 4 runs (5 atoms): 1 to 8 s each on 4 vCPUs (AMD EPYC), summing to 11 s."]}}], "notes_on_the_results": {"notes": ["With 2% less and more volume (steps of 0.02 in ln V), and the shape and atoms relaxed, in the same magnetic order, the pressure changes by +0.39 and −0.36 GPa, which is a bulk modulus of 18.9 GPa. Each 1% of volume changes a by 0.35% and c by 0.30%.", "The integral of the spin density's size, which is 0.17 μB per atom, changes by −8.93% when squeezed and by +10.85% when stretched, so d ln m/d ln V is 4.95. The net moment changes by −0.050 and +0.056 μB per formula unit.", "The remaining notes are on the crystal's structure and ground state.", "The magnetic order is undecided, since no order with opposed spins was tried. DFT often gives a metal weak moments that the real one lacks, so this one's may not be real."]}, "run_times": {"this_property": ["Our DFT code, r²SCAN relaxation in a fixed cell, 5 runs (5 atoms, 384 k-points, spin-polarised, 1 step): 9 to 40 s each on 16 vCPUs, summing to 1.7 min."]}}